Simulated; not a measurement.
{"material": "amorphous SiO₂/largely crystalline HfO₂ with an oxide layer of 75% Ti and 25% Tc", "family": "dipole layers between amorphous silica and largely crystalline hafnia", "design": {"dopant": "Tc", "codopant": "Ti", "share": 75}, "added_cations_1e14_per_cm2": {"Tc": 1.81, "Ti": 5.44}, "method": "Learned potentials made this structure. NEP89 quenched the two films, and PET-MAD relaxed them, and then, with every mass set to 25 u, melted the middle of the stack at 5000 K, held it at 3200 K for 4.5 ps, cooled it to 1400 K in 9 ps and then to 100 K, and relaxed it. r²SCAN at 500 eV (PAW, Γ point, dipole correction) then relaxed it for up to 12 steps, towards 0.12 eV/Å. Atoms tagged 0 stayed where the potentials put them, and those tagged 2 moved as one body. The undoped stacks' and crystalline oxides' values were calculated beforehand in the DFT code, with the same PAW files. A threshold shift is the vacuum step of a blank, which is the same stack with a layer of HfO₂, less this stack's. In trials with Tc alone, no chain of bonds joined the silica to the hafnia in 8 of 11 cells. The shift of such a cell is that of two separate faces with the oxide between them, and not of a bonded gate stack.", "check_against_measurements": "This method missed its check: for six elements, differences between mean shifts were 0.32 V off, where 0.25 was allowed and predicting no change gives 0.44. That supports a large change's direction, and not its size. The other quantities are unchecked. No measured shift was compared for Tc. Measured with Ti alone, in other stacks: about +0.25 V for 1 nm of its oxide (Maeng et al., Applied Physics Letters 96, 082905, 2010).", "limits": "There is no silicon channel, gate metal or fixed charge, and the layer was put at the interface by hand. The potentials have no explicit long-range electrostatics. PET-MAD's energies favour large dipoles more than r²SCAN's do, so it probably exaggerates differences between layers. The slab's free faces can set its gap. The melt's height is fixed by an assumed volume for each oxide, which the added thickness mostly repeats.", "note": "This is one small glass. Its step scatters from glass to glass by 0.6 to 1.2 V, depending on the layer, so only the mean of many is a prediction. A state's shares are as the DFT code divides it among the atoms, and another division would give other shares.", "zero_of_the_shifts": "The blank only adds HfO₂ to HfO₂, which should shift nothing, yet its vacuum step lies 0.26 ± 0.05 V from that of the stack with no layer, for an unknown cause. So the zero of these shifts is unsure by about that much, and those from the blank were mostly more negative than the measured ones.", "threshold_shift_of_all_cells_V": {"mean": -0.349, "standard_error": 0.079, "cells": 114, "mean_from_the_stack_with_no_layer": -0.101}, "r2SCAN": {"vacuum_step_hafnia_less_silica_eV": 0.244, "slab_gap_eV": 0.202, "highest_filled_state_shares": {"O": 0.96, "Si": 0.0, "Hf": 0.04, "Ti": 0.0, "Tc": 0.0}, "lowest_empty_state_shares": {"O": 0.48, "Si": 0.0, "Hf": 0.02, "Ti": 0.0, "Tc": 0.5}, "threshold_shift_V": -1.128, "largest_force_left_eV_per_angstrom": 0.049, "dopants": {"Tc": {"effective_coordination_number": 4.05, "oxygen_bond_angstrom": 1.743, "share_of_its_oxygens_on_Si": 0.0, "share_of_its_oxygens_on_Hf": 0.88}, "Ti": {"effective_coordination_number": 4.15, "oxygen_bond_angstrom": 1.847, "share_of_its_oxygens_on_Si": 0.5, "share_of_its_oxygens_on_Hf": 0.41}}, "Si_O_Si_bridges": 42, "oxygens_on_one_Si": 12, "O_O_bonds": 0}, "structure_from_the_learned_potentials": {"cell_angstrom": [10.5, 10.5, 30.0], "elements": "O Si O O O O Si O O O Si O O Si O O Si Si Si O O Si O O O Si Si O Si O O O Si O O Si Si O O Si O Si O Si O O O O Si Si O O Si O O Si O O Si O O O O O O O Si O O O Si O O O Hf O O O O O Hf O O Hf O O Hf O O O Hf O O O Hf O O O Hf O Hf O O O O O O O O O O O Hf O O Hf Hf Hf O O Hf O O Hf Hf Hf Hf Hf Hf Hf O O O Hf Hf Hf O O O O O O Hf O O O O O O O Ti Tc O O O Ti Tc O O O O O O Ti Ti O Ti O Ti O O", "tags": "010010001011001101110100101100110100100110001000000100100001011101101111112212221112112212212112212111222112122222112122222121222111111121111212111111111111111111111111111", "positions_angstrom": [[7.891, 5.193, 6.474], [7.716, 2.43, 11.248], [6.822, 0.282, 8.204], [1.609, 0.13, 8.155], [1.73, 2.338, 10.282], [0.536, 1.276, 6.033], [8.693, 3.921, 7.139], [8.406, 7.182, 8.176], [3.811, 9.048, 12.153], [0.491, 7.145, 8.068], [8.59, 5.016, 10.116], [8.128, 1.746, 9.839], [2.058, 3.404, 5.525], [9.74, 7.282, 9.114], [9.809, 6.092, 10.206], [6.545, 8.435, 10.05], [4.563, 2.6, 8.413], [2.615, 8.148, 11.581], [2.016, 3.849, 10.823], [7.282, 5.907, 10.213], [5.439, 8.671, 7.908], [0.015, 9.788, 10.779], [3.94, 5.146, 5.386], [1.858, 6.798, 5.795], [2.412, 4.922, 9.651], [4.308, 0.776, 6.084], [6.094, 6.922, 10.512], [2.457, 6.964, 12.732], [6.03, 9.64, 9.058], [7.02, 7.79, 6.002], [8.098, 7.99, 13.36], [4.096, 1.118, 12.384], [7.302, 1.797, 8.47], [9.732, 8.692, 9.889], [4.41, 7.724, 5.64], [0.564, 7.515, 6.472], [9.466, 8.789, 13.494], [9.622, 7.086, 5.844], [4.414, 2.258, 5.336], [0.235, 3.806, 13.164], [2.843, 6.396, 15.258], [1.221, 1.483, 8.957], [6.127, 2.892, 8.511], [3.434, 6.524, 6.122], [5.742, 6.987, 12.089], [3.928, 3.719, 7.458], [5.436, 10.142, 5.727], [4.317, 1.161, 7.676], [8.194, 6.815, 6.595], [3.628, 3.622, 5.87], [8.135, 2.38, 7.186], [1.403, 9.203, 11.332], [0.884, 2.815, 6.454], [3.536, 6.479, 7.732], [0.082, 0.658, 9.922], [1.424, 10.497, 6.533], [8.848, 4.271, 8.699], [2.868, 0.084, 5.796], [5.616, 8.594, 6.291], [8.376, 3.894, 11.242], [0.703, 9.109, 6.214], [9.706, 9.92, 12.257], [1.34, 4.592, 14.07], [5.212, 0.089, 10.126], [10.112, 3.799, 6.365], [4.082, 2.418, 9.931], [3.35, 6.218, 9.315], [1.507, 2.741, 7.97], [4.872, 6.125, 9.82], [9.351, 9.915, 14.691], [4.85, 1.427, 11.006], [2.75, 7.493, 10.109], [8.182, 3.644, 20.012], [6.499, 3.094, 14.1], [10.168, 0.625, 23.135], [8.42, 10.008, 22.848], [8.648, 8.711, 17.156], [6.668, 9.686, 24.66], [8.419, 7.285, 22.656], [8.416, 2.035, 22.648], [8.081, 3.768, 15.155], [2.125, 3.566, 20.387], [5.64, 9.132, 19.339], [4.917, 8.539, 24.237], [10.248, 5.57, 21.052], [5.992, 6.49, 14.845], [1.416, 8.541, 24.241], [1.416, 4.762, 22.85], [1.698, 5.349, 18.085], [4.917, 10.01, 22.845], [8.417, 3.286, 24.234], [6.698, 0.99, 20.89], [8.418, 4.76, 22.848], [6.942, 5.992, 18.675], [1.488, 5.351, 20.053], [3.168, 1.994, 24.604], [3.172, 7.245, 24.613], [6.508, 0.067, 16.856], [6.667, 5.874, 23.139], [5.054, 3.661, 19.969], [4.926, 1.793, 20.458], [3.195, 0.871, 20.972], [4.915, 4.761, 22.849], [6.664, 7.246, 24.608], [6.666, 1.994, 24.602], [3.264, 6.039, 20.666], [4.235, 1.278, 15.268], [4.913, 7.286, 22.653], [6.615, 5.93, 21.07], [4.915, 2.035, 22.648], [10.164, 1.993, 24.607], [1.417, 10.01, 22.848], [3.167, 0.625, 23.133], [1.414, 7.288, 22.658], [4.107, 3.209, 17.031], [8.466, 1.758, 20.309], [8.419, 8.538, 24.239], [6.363, 5.92, 16.771], [3.166, 9.687, 24.661], [1.414, 2.038, 22.651], [4.916, 3.286, 24.234], [10.169, 9.685, 24.664], [10.164, 7.243, 24.616], [9.618, 7.037, 17.01], [10.167, 5.876, 23.142], [1.471, 1.754, 20.476], [1.415, 3.288, 24.236], [6.669, 0.623, 23.133], [3.166, 5.876, 23.141], [5.08, 5.564, 19.845], [9.303, 4.283, 13.7], [8.572, 1.042, 18.443], [9.686, 6.346, 18.783], [8.397, 5.556, 20.171], [3.019, 4.936, 16.708], [8.556, 0.107, 16.711], [6.666, 4.434, 24.662], [9.581, 3.417, 16.688], [1.856, 1.289, 18.492], [1.708, 3.056, 16.587], [6.427, 3.946, 16.41], [10.166, 4.433, 24.664], [3.404, 1.377, 17.2], [3.165, 4.434, 24.664], [5.833, 8.014, 16.957], [2.592, 9.431, 14.537], [5.567, 9.35, 14.094], [0.066, 0.883, 16.67], [3.975, 4.272, 14.707], [4.778, 1.05, 18.584], [9.441, 1.09, 13.712], [5.387, 9.487, 17.718], [4.501, 5.756, 17.787], [10.185, 0.922, 20.96], [0.197, 7.82, 13.718], [4.031, 10.18, 13.598], [0.304, 2.432, 17.447], [8.503, 1.71, 15.211], [0.823, 7.763, 16.322], [0.358, 2.184, 13.486], [0.016, 2.892, 19.11], [0.596, 4.138, 11.615], [6.132, 2.342, 11.369], [1.741, 7.848, 14.777], [2.913, 5.242, 13.492], [8.353, 5.764, 16.081], [5.127, 2.965, 15.233], [3.104, 4.172, 12.018], [6.308, 7.729, 13.633], [8.316, 1.601, 12.474], [3.725, 9.679, 17.227]]}, "structure_after_r2SCAN": {"cell_angstrom": [10.5, 10.5, 30.0], "elements": "O Si O O O O Si O O O Si O O Si O O Si Si Si O O Si O O O Si Si O Si O O O Si O O Si Si O O Si O Si O Si O O O O Si Si O O Si O O Si O O Si O O O O O O O Si O O O Si O O O Hf O O O O O Hf O O Hf O O Hf O O O Hf O O O Hf O O O Hf O Hf O O O O O O O O O O O Hf O O Hf Hf Hf O O Hf O O Hf Hf Hf Hf Hf Hf Hf O O O Hf Hf Hf O O O O O O Hf O O O O O O O Ti Tc O O O Ti Tc O O O O O O Ti Ti O Ti O Ti O O", "tags": "010010001011001101110100101100110100100110001000000100100001011101101111112212221112112212212112212111222112122222112122222121222111111121111212111111111111111111111111111", "positions_angstrom": [[7.891, 5.193, 6.474], [7.766, 2.417, 11.244], [6.822, 0.282, 8.204], [1.609, 0.13, 8.155], [1.765, 2.336, 10.271], [0.536, 1.276, 6.033], [8.693, 3.921, 7.139], [8.406, 7.182, 8.176], [3.902, 9.121, 12.133], [0.491, 7.145, 8.068], [8.634, 5.01, 10.129], [8.15, 1.743, 9.822], [2.058, 3.404, 5.525], [9.74, 7.282, 9.114], [9.851, 6.088, 10.195], [6.556, 8.444, 10.055], [4.563, 2.6, 8.413], [2.721, 8.213, 11.544], [2.1, 3.852, 10.791], [7.356, 5.932, 10.3], [5.439, 8.671, 7.908], [0.074, 9.79, 10.739], [3.94, 5.146, 5.386], [1.858, 6.798, 5.795], [2.482, 4.934, 9.628], [4.308, 0.776, 6.084], [6.133, 6.922, 10.529], [2.53, 7.044, 12.694], [6.03, 9.64, 9.058], [7.02, 7.79, 6.002], [8.174, 8.085, 13.313], [4.096, 1.2, 12.36], [7.302, 1.797, 8.47], [9.755, 8.697, 9.878], [4.41, 7.724, 5.64], [0.564, 7.515, 6.472], [9.578, 8.816, 13.476], [9.622, 7.086, 5.844], [4.414, 2.258, 5.336], [0.384, 3.844, 13.119], [3.005, 6.472, 15.184], [1.221, 1.483, 8.957], [6.127, 2.892, 8.511], [3.434, 6.524, 6.122], [5.737, 6.996, 12.094], [3.928, 3.719, 7.458], [5.436, 10.142, 5.727], [4.317, 1.161, 7.676], [8.194, 6.815, 6.595], [3.628, 3.622, 5.87], [8.135, 2.38, 7.186], [1.498, 9.239, 11.231], [0.884, 2.815, 6.454], [3.536, 6.479, 7.732], [0.081, 0.677, 9.91], [1.424, 10.497, 6.533], [8.848, 4.271, 8.699], [2.868, 0.084, 5.796], [5.616, 8.594, 6.291], [8.443, 3.873, 11.244], [0.703, 9.109, 6.214], [9.827, 9.916, 12.231], [1.5, 4.62, 14.018], [5.219, 0.111, 10.12], [10.112, 3.799, 6.365], [4.104, 2.457, 9.937], [3.431, 6.219, 9.309], [1.507, 2.741, 7.97], [4.967, 6.096, 9.771], [9.54, 9.975, 14.648], [4.879, 1.46, 10.992], [2.903, 7.527, 10.094], [8.634, 3.789, 19.945], [6.705, 3.163, 14.041], [10.755, 0.791, 23.028], [9.007, 10.175, 22.741], [8.982, 8.851, 17.12], [7.255, 9.853, 24.553], [9.006, 7.451, 22.549], [9.003, 2.202, 22.541], [8.266, 3.811, 15.158], [2.679, 3.697, 20.227], [6.033, 9.34, 19.383], [5.504, 8.705, 24.13], [10.758, 5.756, 20.928], [6.095, 6.708, 14.875], [2.004, 8.707, 24.134], [2.003, 4.928, 22.743], [2.146, 5.709, 18.2], [5.504, 10.176, 22.738], [9.004, 3.452, 24.127], [7.275, 1.125, 20.762], [9.005, 4.926, 22.741], [7.335, 6.049, 18.572], [2.074, 5.523, 20.148], [3.756, 2.16, 24.497], [3.759, 7.411, 24.506], [6.96, 0.222, 16.896], [7.254, 6.04, 23.032], [5.595, 3.775, 19.875], [5.495, 1.927, 20.386], [3.746, 1.022, 20.848], [5.502, 4.928, 22.742], [7.251, 7.412, 24.501], [7.253, 2.16, 24.495], [3.858, 6.176, 20.716], [4.461, 1.362, 15.198], [5.5, 7.452, 22.546], [7.158, 6.104, 20.971], [5.502, 2.202, 22.541], [10.751, 2.159, 24.5], [2.004, 10.177, 22.74], [3.754, 0.791, 23.026], [2.001, 7.454, 22.551], [4.148, 3.302, 16.914], [9.046, 1.938, 20.298], [9.006, 8.704, 24.132], [6.635, 6.016, 16.728], [3.753, 9.853, 24.554], [2.001, 2.204, 22.544], [5.503, 3.452, 24.127], [10.756, 9.851, 24.557], [10.752, 7.409, 24.509], [9.86, 7.152, 16.86], [10.754, 6.042, 23.035], [2.019, 1.897, 20.386], [2.002, 3.455, 24.129], [7.256, 0.789, 23.026], [3.753, 6.043, 23.034], [5.607, 5.68, 19.814], [9.462, 4.299, 13.68], [9.271, 1.214, 18.377], [9.988, 6.501, 18.601], [8.903, 5.7, 20.083], [3.279, 5.153, 16.745], [9.013, 0.236, 16.674], [7.253, 4.601, 24.555], [9.571, 3.453, 16.86], [2.15, 1.465, 18.325], [1.656, 3.576, 16.658], [6.561, 4.046, 16.323], [10.754, 4.6, 24.557], [3.768, 1.39, 17.173], [3.752, 4.601, 24.557], [6.308, 8.148, 17.05], [2.708, 9.548, 14.523], [5.692, 9.491, 14.044], [0.453, 1.132, 16.435], [4.208, 4.418, 14.572], [5.212, 1.202, 18.476], [9.59, 1.138, 13.641], [5.833, 9.637, 17.745], [4.842, 5.879, 17.758], [10.759, 1.051, 20.884], [0.27, 7.813, 13.762], [4.132, 10.277, 13.579], [0.477, 2.603, 17.45], [8.728, 1.778, 15.157], [1.107, 7.883, 16.3], [0.511, 2.212, 13.371], [0.43, 3.082, 19.146], [0.688, 4.193, 11.567], [6.181, 2.341, 11.366], [1.91, 7.925, 14.719], [3.054, 5.302, 13.42], [8.581, 5.828, 15.96], [5.292, 3.083, 15.117], [3.198, 4.19, 11.969], [6.374, 7.848, 13.58], [8.383, 1.551, 12.435], [4.162, 9.743, 17.224]]}, "run_times": ["melt and quench of 2 cells with the learned potential PET-MAD, 64 runs (171 atoms): 2,274 to 5,690 s each on 4 vCPUs (AMD EPYC, Intel Xeon).", "r²SCAN relaxation, 128 runs (171 atoms): 137 to 883 s each on 16 vCPUs (AMD EPYC, Intel Xeon).", "HSE06 single point, 3 runs (171 atoms): 1,009 to 1,162 s each on 16 vCPUs (AMD EPYC)."]}